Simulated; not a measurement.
{"step": "HCO* → CH* + O*", "covered_by": "Si*, 16 in the cell, or 15.3 a nm²", "face": "δ-Ni₂Si(100)", "about": "Part of a network of reactions for the thermal atomic layer deposition of Ni2Si on itself. The slab was cut from the crystal at rev-vdW-DF2's lattice (a = 5.016, b = 3.715, c = 7.040 Å), and is 6.9 Å thick, with its lowest 44% of atoms held and Ni outermost. In rev-vdW-DF2 it had the lowest surface energy, by only 1 to 3%, of 57 endings of 9 low-index faces that aren't polar, each in its smallest cell, at chemical potentials midway between those of the film's equilibria with its two neighbouring solids. In rev-vdW-DF2's tests of this slab with Cl, CO and an adatom, a finer k-mesh than the energies' moved an energy of adsorption by up to 0.007 eV (0.5%), a wider cell (where the site was the same) by 0.009 eV (0.7%), and more held layers by 0.07 eV (5.0%), where the percentages are of those energies' mean size. The film is taken to be this form of the crystal, though it may grow in another, or be amorphous.", "method": "Plane-wave PAW DFT in our DFT code. rev-vdW-DF2 made the structures and vibrations, from starts that learned potentials proposed, and r²SCAN+rVV10, optB88-vdW and RPBE are single points on those structures. optB88-vdW is close kin to rev-vdW-DF2, so their agreement shows little. RPBE has no dispersion, so it binds large fragments too weakly, to the slab and to each other. A star marks what is adsorbed. Energies are electronic, with no zero-point energy unless they say so. PET-MAD ran with D3 dispersion. The slab is Ni48Si24, with its lowest 32 atoms held, in a cell of 1.05 nm² by 25 Å, with a dipole correction. Its k-mesh is 2×2 shifted for structures and 3×3 for energies, which are extrapolated from a Gaussian smearing of 0.2 eV. Each energy had a search for lower electronic states. rev-vdW-DF2's also tested for a magnet, and the other methods have spin only where it found one. In a bond or a structure the slab's atoms are marked (s) and the layer's (l), and z is from the slab's highest atom under the layer alone. Atoms count as bonded within 1.22 times the sum of their covalent radii plus 0.1 Å, and hollows of different stacking aren't told apart. Wavenumbers are with the slab held still, so by the reduced mass the stretch of a bond to one of its atoms is too low, by up to about half where that atom is much the lighter. The layer is held still too, so the stretch of a heavy atom's bond to one of its light atoms can be several times too low. The layer serves as the surface. Its atoms stay near their places in the lowest arrangement found in which all touch the slab, and none of the slab's moves by over about 1.8 Å. Each energy is taken against that layer alone. Whatever the equation names is added to the whole layer. Whether such a layer would form, or last at a process's temperature, isn't tested here. Each reactant and product is at its lowest found, in a cell of its own with the whole layer.", "the_layer_alone_in_rev-vdW-DF2": {"copies_by_their_bonds": {"Si to 3 Ni and 2 Si": 5, "Si to 1 Ni": 4, "Si to 2 Ni": 3, "Si to 2 Ni and 1 Si": 2, "Si to 3 Ni and 3 Si": 1, "Si to 3 Ni": 1}, "contacts_of_bonding_length_between_copies": {"Si–Si": 23}}, "search": "The learned potential PET-MAD began 18 scans and 40 guesses with the bonds half made, and refined the lowest. DFT tried 1 of its lowest paths, and a lower one may exist. Moves between sites are taken to be faster than the step.", "known_errors": ["Against 15 barriers of small molecules on Ru, Rh, Ir and NiAl, derived from measurements (three are those of functionals that match molecular beams, one of them RPBE), the mean absolute error was 0.41 eV (46% of the mean size) in rev-vdW-DF2, 0.50 (55%) in r²SCAN+rVV10, 0.35 (39%) in optB88-vdW and 0.16 (18%) in RPBE. On average rev-vdW-DF2 put the 7 from the gas 0.56 eV (77%) too low, the 5 splittings on the surface 0.29 eV (31%) too low and the 3 recombinations 0.28 eV (22%) too high. In rev-vdW-DF2, 29 differences between them of over 0.2 eV (0.87 on average) were 58% off, and 86% had the right sign. So rev-vdW-DF2 missed our pass mark (0.2 eV and 25%, with differences under 50% off and 85% right in sign). RPBE met it. Trends between faces are barely tested. No measured case had a halogen, a precursor or a large ligand, or was on Mo or a silicide.", "That check is of clean faces. Among spectators only two values were checked, water's binding among O on Ru and CO's barrier to burning among O on Rh (with 0.44 of a layer, against the measured 0.5), and the mean absolute error was 0.18 eV (20% of the mean size) in rev-vdW-DF2, 0.33 (37%) in r²SCAN+rVV10, 0.18 (21%) in optB88-vdW and 0.27 (30%) in RPBE. These are too few for a pass.", "A lower arrangement may exist. A fragment that is no step's reactant has seldom had such a start.", "Of 161 random states and tops on covered faces, a search twice as long from another seed found one lower by over 0.1 eV for 29 (18%), by 1.12 eV at most, and only a higher one for 25. It found one for 1 of the 2 that had none.", "In 14 random cases with no spin in the narrower cells, VASP's r²SCAN+rVV10 gave the saddles' heights over their two ends within 0.008 eV of this program's on average (1.0% of their mean size), and 0.04 eV at worst."], "outcome": "The top is a saddle that was converged on DFT's forces, with a negative curvature along its mode. DFT relaxations from its two sides gave the structures before and after it. Those could stop at 0.05 eV/Å, so either may be a shelf and no true minimum.", "top_above_the_reactants_eV": {"covered": {"rev-vdW-DF2": 0.63, "r²SCAN+rVV10": 0.67, "optB88-vdW": 0.6, "RPBE": 0.67, "range": "0.07 eV, 11% of their mean size (0.07 eV without RPBE)"}, "clean": {"rev-vdW-DF2": 1.04, "r²SCAN+rVV10": 1.0, "optB88-vdW": 1.07, "RPBE": 1.2}}, "top_above_the_products_eV": {"covered": {"rev-vdW-DF2": 2.48, "r²SCAN+rVV10": 2.6, "optB88-vdW": 2.6, "RPBE": 2.48, "range": "0.12 eV, 5% of their mean size (0.12 eV without RPBE)"}, "clean": {"rev-vdW-DF2": 1.17, "r²SCAN+rVV10": 1.25, "optB88-vdW": 1.24, "RPBE": 1.16}}, "reaction_energy_eV": {"covered": {"rev-vdW-DF2": -1.85, "r²SCAN+rVV10": -1.93, "optB88-vdW": -1.99, "RPBE": -1.8, "range": "0.19 eV, 10% of their mean size (0.14 eV without RPBE)", "signs": "agree"}, "clean": {"rev-vdW-DF2": -0.14, "r²SCAN+rVV10": -0.25, "optB88-vdW": -0.17, "RPBE": 0.05}}, "rise_of_the_top_from_the_clean_face_eV": {"rev-vdW-DF2": -0.9, "r²SCAN+rVV10": -0.77, "optB88-vdW": -0.98, "RPBE": -0.87, "range": "0.21 eV, 24% of their mean size (0.21 eV without RPBE)", "signs": "agree"}, "rates": {"about": "By transition-state theory, at kT/h over the highest in free energy of the top and the two sides, with no tunnelling, diffusion or count of equivalent paths. Where two fragments meet, a constant is per site, and is to be multiplied by both coverages. The adsorbate's atoms vibrate harmonically on a rigid slab, with imaginary modes and those under 50 cm⁻¹ raised to that, which understates the entropy of what is loosely bound. They leave out the layer's own vibrations and the entropy of its arrangements.", "°C": [200, 300, 400], "forward": {"rev-vdW-DF2_zero_point_change_to_the_top_eV": -0.06, "rev-vdW-DF2_prefactor_over_the_top_at_300_°C_per_s": "9.4e+12", "log10_rate_constant_per_s": {"rev-vdW-DF2": [6.9, 8.0, 8.8], "r²SCAN+rVV10": [6.4, 7.6, 8.5], "optB88-vdW": [7.1, 8.2, 9.0], "RPBE": [6.4, 7.6, 8.5], "range": [0.7, 0.6, 0.5], "range_without_RPBE": [0.7, 0.6, 0.5]}}, "backward": {"rev-vdW-DF2_zero_point_change_to_the_top_eV": -0.03, "rev-vdW-DF2_prefactor_over_the_top_at_300_°C_per_s": "9.6e+12", "log10_rate_constant_per_s": {"rev-vdW-DF2": [-13.1, -8.5, -5.3], "r²SCAN+rVV10": [-14.5, -9.6, -6.2], "optB88-vdW": [-14.4, -9.6, -6.2], "RPBE": [-13.1, -8.5, -5.3], "range": [1.4, 1.1, 0.9], "range_without_RPBE": [1.4, 1.1, 0.9]}}}, "in_rev-vdW-DF2": {"apart": {"HCO*": "C to 2 Si; O to 1 Si", "CH*": "C to 3 Si", "O*": "O to 2 Si"}, "along_the_path": {"before": {"eV_against_the_top_on_the_structures_mesh": -0.13, "parting_C1–O3_Å": 1.49, "bonded": "C to 2 Si; O to 2 Si"}, "top": {"eV_against_the_top_on_the_structures_mesh": 0.0, "parting_C1–O3_Å": 1.76, "bonded": "C to 2 Si; O to 2 Si"}, "after": {"eV_against_the_top_on_the_structures_mesh": -1.08, "parting_C1–O3_Å": 3.27, "bonded": "C to 2 Si; O to 2 Si"}}, "at_the_top": {"bonds_to_the_slab_Å": {"C1–Si(l)": [1.86, 1.95], "O3–Si(l)": [1.79, 1.82]}, "own_bonds_Å": {"C1–H2": 1.09, "C1–O3": 1.76}, "bader_charge_e": -2.43, "bader_charges_e": {"C1": -1.13, "H2": 0.09, "O3": -1.39}, "work_function_eV": {"the_layer_alone": 4.84, "with_it": 4.62}, "wavenumbers_cm-1": "403i 298 382 435 526 614 811 1031 3063", "structure_Å": "C1 0.00 0.00 2.81; H2 0.29 0.28 3.82; O3 1.61 -0.31 2.16; Si(l) -1.53 -1.19 2.56; Si(l) -0.86 1.07 1.54; Si(l) 2.20 0.63 0.72; Si(l) 2.26 -1.91 1.71"}}, "run_times": ["a search for a fragment's layers with the learned potential PET-MAD (97 atoms): 3,870 s on 16 vCPUs (AMD EPYC).", "anneals by molecular dynamics, and relaxations with a learned potential, and not DFT (88 atoms): 92 s on one shared H100.", "relaxations with a learned potential, and not DFT (88 atoms): 1 s on one shared H100.", "rev-vdW-DF2 relaxation of a slab in our DFT code, 5 runs (88 atoms): 44 to 94 s each on 16 vCPUs (AMD EPYC).", "rev-vdW-DF2 single point on a slab in our DFT code, with a search for lower electronic states, 4 runs (88 to 91 atoms): 24 to 1,283 s each on 16 vCPUs (AMD EPYC, Intel Xeon).", "a search for a fragment's poses with the learned potential PET-MAD (91 atoms): 319 s on 16 vCPUs (AMD EPYC).", "a search for a step's saddles with the learned potential PET-MAD (91 atoms): 962 s on 16 vCPUs (AMD EPYC).", "rev-vdW-DF2 search for a saddle and its ends in our DFT code, with the learned potential PET-MAD choosing the steps (91 atoms): 700 s on 16 vCPUs (Intel Xeon).", "r²SCAN+rVV10 single point on a slab in our DFT code, with a search for lower electronic states, 2 runs (88 to 91 atoms): 180 to 860 s each on 16 vCPUs (AMD EPYC, Intel Xeon).", "optB88-vdW single point on a slab in our DFT code, with a search for lower electronic states, 2 runs (88 to 91 atoms): 46 to 54 s each on 16 vCPUs (AMD EPYC).", "RPBE single point on a slab in our DFT code, with a search for lower electronic states, 2 runs (88 to 91 atoms): 42 to 54 s each on 16 vCPUs (AMD EPYC).", "rev-vdW-DF2 force constants of an adsorbate by finite differences in our DFT code (91 atoms): 221 s on 16 vCPUs (AMD EPYC)."]}